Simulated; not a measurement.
{"series": "Core levels after adsorption of SO2 on Ru(0001)", "what_changes": "how the surface is ended", "about": "These values are gathered from the members' own records, and the series may have further members that aren't given here. A pair of members is compared in the methods that have both. The methods disagree on it if two put it in opposite orders, each by more than any stated margin, and it's otherwise too close to tell if one is within that margin. Signs are counted likewise. A percentage is null where the mean size is within the margin. Agreement between methods doesn't show that they're right.", "quantities": [{"quantity": "S 2p3/2 binding energy from the Fermi level, in eV", "methods_and_checks": ["Plane-wave PAW DFT in VASP 6.6.1, as the difference of total energies with and without a core hole, corrected on a surface for the hole's periodic images. Each functional takes the same structure, which r²SCAN+rVV10 in our DFT code relaxed, mostly from a learned potential's proposal. Each element's binding energies are tied to one measured line, so the functionals' agreement on their size shows little, and it's their changes between members that test them. The runs have a frozen core, and on our test molecules r²SCAN's 2p shifts of Al, Si, P and S were on average 6 to 7% larger than all-electron PySCF's, by up to 0.6 eV, and some metals' were off by as large a share or more. A small shift whose initial- and final-state parts nearly cancel can be off by a larger one. A member with unlike atoms of an element gives the sort that its note names. Unless the quantity names an element, that atom can be of another element from one member to the next, as the one that binds comes first. Outside metals each face has its own zero, its vacuum level, so a change of binding energy between faces includes that of their potentials, and spectra wouldn't show it as it stands. Members can differ in their site and coverage, and their own records have the known errors."], "members": [{"member": "bare Ru(0001)", "note": "2p3/2 of S in SO2, bonded to 2 O, and to Ru of the surface", "r²SCAN": 164.27, "RPBE": 164.25, "PBEsol": 164.26}, {"member": "Ru(0001), with a full layer of H in fcc hollows", "note": "2p3/2 of S in SO2, bonded to 2 O, and to 2 Ru of the surface", "r²SCAN": 164.93, "RPBE": 164.89, "PBEsol": 164.92}, {"member": "Ru(0001), with a quarter layer of O in hcp hollows (2×2)", "note": "2p3/2 of S in SO2, bonded to 2 O, and to 2 Ru of the surface", "r²SCAN": 164.88, "RPBE": 164.84, "PBEsol": 164.86}], "agreement": {"margin": 0.1, "all methods": {"on_each_member's_sign": {"agree": 3, "disagree": 0}, "on_each_pair's_order": {"agree": 2, "disagree": 0, "too_close_to_tell": 1}}, "RPBE against r²SCAN": {"on_each_member's_sign": {"agree": 3, "disagree": 0}, "on_each_pair's_order": {"agree": 2, "disagree": 0, "too_close_to_tell": 1}, "mean_difference": -0.0333, "mean_absolute_difference_as_percent_of_the_mean_size": 0.0, "mean_absolute_difference_in_changes_between_members_as_percent_of_their_mean_size": 3.0}, "PBEsol against r²SCAN": {"on_each_member's_sign": {"agree": 3, "disagree": 0}, "on_each_pair's_order": {"agree": 2, "disagree": 0, "too_close_to_tell": 1}, "mean_difference": -0.0133, "mean_absolute_difference_as_percent_of_the_mean_size": 0.0, "mean_absolute_difference_in_changes_between_members_as_percent_of_their_mean_size": 1.5}}}, {"quantity": "shift from free SO2's S bonded to 2 O, in eV", "methods_and_checks": ["Plane-wave PAW DFT in VASP 6.6.1, as the difference of total energies with and without a core hole, corrected on a surface for the hole's periodic images. Each functional takes the same structure, which r²SCAN+rVV10 in our DFT code relaxed, mostly from a learned potential's proposal. Each element's binding energies are tied to one measured line, so the functionals' agreement on their size shows little, and it's their changes between members that test them. The runs have a frozen core, and on our test molecules r²SCAN's 2p shifts of Al, Si, P and S were on average 6 to 7% larger than all-electron PySCF's, by up to 0.6 eV, and some metals' were off by as large a share or more. A small shift whose initial- and final-state parts nearly cancel can be off by a larger one. A member with unlike atoms of an element gives the sort that its note names. Unless the quantity names an element, that atom can be of another element from one member to the next, as the one that binds comes first. Outside metals each face has its own zero, its vacuum level, so a change of binding energy between faces includes that of their potentials, and spectra wouldn't show it as it stands. Members can differ in their site and coverage, and their own records have the known errors."], "members": [{"member": "bare Ru(0001)", "note": "2p3/2 of S in SO2, bonded to 2 O, and to Ru of the surface; counted from free SO2's S bonded to 2 O", "r²SCAN": -5.43, "RPBE": -5.32, "PBEsol": -5.09}, {"member": "Ru(0001), with a full layer of H in fcc hollows", "note": "2p3/2 of S in SO2, bonded to 2 O, and to 2 Ru of the surface; counted from free SO2's S bonded to 2 O", "r²SCAN": -4.81, "RPBE": -4.71, "PBEsol": -4.59}, {"member": "Ru(0001), with a quarter layer of O in hcp hollows (2×2)", "note": "2p3/2 of S in SO2, bonded to 2 O, and to 2 Ru of the surface; counted from free SO2's S bonded to 2 O", "r²SCAN": -4.66, "RPBE": -4.58, "PBEsol": -4.37}], "agreement": {"margin": 0.1, "all methods": {"on_each_member's_sign": {"agree": 3, "disagree": 0}, "on_each_pair's_order": {"agree": 3, "disagree": 0}}, "RPBE against r²SCAN": {"on_each_member's_sign": {"agree": 3, "disagree": 0}, "on_each_pair's_order": {"agree": 3, "disagree": 0}, "mean_difference": 0.0967, "mean_absolute_difference_as_percent_of_the_mean_size": 1.9, "mean_absolute_difference_in_changes_between_members_as_percent_of_their_mean_size": 3.9}, "PBEsol against r²SCAN": {"on_each_member's_sign": {"agree": 3, "disagree": 0}, "on_each_pair's_order": {"agree": 3, "disagree": 0}, "mean_difference": 0.283, "mean_absolute_difference_as_percent_of_the_mean_size": 5.7, "mean_absolute_difference_in_changes_between_members_as_percent_of_their_mean_size": 15.6}}}, {"quantity": "O 1s binding energy from the Fermi level, in eV", "methods_and_checks": ["Plane-wave PAW DFT in VASP 6.6.1, as the difference of total energies with and without a core hole, corrected on a surface for the hole's periodic images. Each functional takes the same structure, which r²SCAN+rVV10 in our DFT code relaxed, mostly from a learned potential's proposal. Each element's binding energies are tied to one measured line, so the functionals' agreement on their size shows little, and it's their changes between members that test them. The runs have a frozen core, and on our test molecules r²SCAN's 2p shifts of Al, Si, P and S were on average 6 to 7% larger than all-electron PySCF's, by up to 0.6 eV, and some metals' were off by as large a share or more. A small shift whose initial- and final-state parts nearly cancel can be off by a larger one. A member with unlike atoms of an element gives the sort that its note names. Unless the quantity names an element, that atom can be of another element from one member to the next, as the one that binds comes first. Outside metals each face has its own zero, its vacuum level, so a change of binding energy between faces includes that of their potentials, and spectra wouldn't show it as it stands. Members can differ in their site and coverage, and their own records have the known errors."], "members": [{"member": "bare Ru(0001)", "note": "1s of O in SO2, bonded to S, and to Ru of the surface", "r²SCAN": 530.22, "RPBE": 530.27, "PBEsol": 530.42}, {"member": "Ru(0001), with a full layer of H in fcc hollows", "note": "1s of O in SO2, bonded to S, and to Ru of the surface", "r²SCAN": 530.21, "RPBE": 530.25, "PBEsol": 530.43}, {"member": "Ru(0001), with a quarter layer of O in hcp hollows (2×2)", "note": "1s of O in SO2, bonded to S, and to Ru of the surface", "r²SCAN": 530.3, "RPBE": 530.35, "PBEsol": 530.5}], "agreement": {"margin": 0.1, "all methods": {"on_each_member's_sign": {"agree": 3, "disagree": 0}, "on_each_pair's_order": {"agree": 0, "disagree": 0, "too_close_to_tell": 3}}, "RPBE against r²SCAN": {"on_each_member's_sign": {"agree": 3, "disagree": 0}, "on_each_pair's_order": {"agree": 0, "disagree": 0, "too_close_to_tell": 3}, "mean_difference": 0.0467, "mean_absolute_difference_as_percent_of_the_mean_size": 0.0, "mean_absolute_difference_in_changes_between_members_as_percent_of_their_mean_size": null}, "PBEsol against r²SCAN": {"on_each_member's_sign": {"agree": 3, "disagree": 0}, "on_each_pair's_order": {"agree": 0, "disagree": 0, "too_close_to_tell": 3}, "mean_difference": 0.207, "mean_absolute_difference_as_percent_of_the_mean_size": 0.0, "mean_absolute_difference_in_changes_between_members_as_percent_of_their_mean_size": null}}}, {"quantity": "shift from free SO2's O bonded to S, in eV", "methods_and_checks": ["Plane-wave PAW DFT in VASP 6.6.1, as the difference of total energies with and without a core hole, corrected on a surface for the hole's periodic images. Each functional takes the same structure, which r²SCAN+rVV10 in our DFT code relaxed, mostly from a learned potential's proposal. Each element's binding energies are tied to one measured line, so the functionals' agreement on their size shows little, and it's their changes between members that test them. The runs have a frozen core, and on our test molecules r²SCAN's 2p shifts of Al, Si, P and S were on average 6 to 7% larger than all-electron PySCF's, by up to 0.6 eV, and some metals' were off by as large a share or more. A small shift whose initial- and final-state parts nearly cancel can be off by a larger one. A member with unlike atoms of an element gives the sort that its note names. Unless the quantity names an element, that atom can be of another element from one member to the next, as the one that binds comes first. Outside metals each face has its own zero, its vacuum level, so a change of binding energy between faces includes that of their potentials, and spectra wouldn't show it as it stands. Members can differ in their site and coverage, and their own records have the known errors."], "members": [{"member": "bare Ru(0001)", "note": "1s of O in SO2, bonded to S, and to Ru of the surface; counted from free SO2's O bonded to S", "r²SCAN": -4.6, "RPBE": -4.6, "PBEsol": -4.34}, {"member": "Ru(0001), with a full layer of H in fcc hollows", "note": "1s of O in SO2, bonded to S, and to Ru of the surface; counted from free SO2's O bonded to S", "r²SCAN": -4.65, "RPBE": -4.66, "PBEsol": -4.48}, {"member": "Ru(0001), with a quarter layer of O in hcp hollows (2×2)", "note": "1s of O in SO2, bonded to S, and to Ru of the surface; counted from free SO2's O bonded to S", "r²SCAN": -4.35, "RPBE": -4.37, "PBEsol": -4.13}], "agreement": {"margin": 0.1, "all methods": {"on_each_member's_sign": {"agree": 3, "disagree": 0}, "on_each_pair's_order": {"agree": 2, "disagree": 0, "too_close_to_tell": 1}}, "RPBE against r²SCAN": {"on_each_member's_sign": {"agree": 3, "disagree": 0}, "on_each_pair's_order": {"agree": 2, "disagree": 0, "too_close_to_tell": 1}, "mean_difference": -0.01, "mean_absolute_difference_as_percent_of_the_mean_size": 0.2, "mean_absolute_difference_in_changes_between_members_as_percent_of_their_mean_size": 6.7}, "PBEsol against r²SCAN": {"on_each_member's_sign": {"agree": 3, "disagree": 0}, "on_each_pair's_order": {"agree": 2, "disagree": 0, "too_close_to_tell": 1}, "mean_difference": 0.217, "mean_absolute_difference_as_percent_of_the_mean_size": 4.8, "mean_absolute_difference_in_changes_between_members_as_percent_of_their_mean_size": 30.0}}}, {"quantity": "shift from the substrate's own line, of a surface atom that the species has changed, in eV", "methods_and_checks": ["Plane-wave PAW DFT in VASP 6.6.1, as the difference of total energies with and without a core hole, corrected on a surface for the hole's periodic images. Each functional takes the same structure, which r²SCAN+rVV10 in our DFT code relaxed, mostly from a learned potential's proposal. Each element's binding energies are tied to one measured line, so the functionals' agreement on their size shows little, and it's their changes between members that test them. The runs have a frozen core, and on our test molecules r²SCAN's 2p shifts of Al, Si, P and S were on average 6 to 7% larger than all-electron PySCF's, by up to 0.6 eV, and some metals' were off by as large a share or more. A small shift whose initial- and final-state parts nearly cancel can be off by a larger one. A member with unlike atoms of an element gives the sort that its note names. Unless the quantity names an element, that atom can be of another element from one member to the next, as the one that binds comes first. Outside metals each face has its own zero, its vacuum level, so a change of binding energy between faces includes that of their potentials, and spectra wouldn't show it as it stands. Members can differ in their site and coverage, and their own records have the known errors."], "members": [{"member": "bare Ru(0001)", "note": "3d5/2 of surface Ru bonded to 9 Ru, and to O of the species", "r²SCAN": -0.14, "RPBE": -0.13, "PBEsol": -0.11}, {"member": "Ru(0001), with a full layer of H in fcc hollows", "note": "3d5/2 of surface Ru bonded to 2 H and 9 Ru, and to O of the species", "r²SCAN": -0.02, "RPBE": -0.02, "PBEsol": -0.02}, {"member": "Ru(0001), with a quarter layer of O in hcp hollows (2×2)", "note": "3d5/2 of surface Ru bonded to 9 Ru, and to O of the species", "r²SCAN": -0.28, "RPBE": -0.25, "PBEsol": -0.23}], "agreement": {"margin": 0.1, "all methods": {"on_each_member's_sign": {"agree": 2, "disagree": 0, "too_close_to_tell": 1}, "on_each_pair's_order": {"agree": 2, "disagree": 0, "too_close_to_tell": 1}}, "RPBE against r²SCAN": {"on_each_member's_sign": {"agree": 2, "disagree": 0, "too_close_to_tell": 1}, "on_each_pair's_order": {"agree": 3, "disagree": 0}, "mean_difference": 0.0133, "mean_absolute_difference_as_percent_of_the_mean_size": 9.1, "mean_absolute_difference_in_changes_between_members_as_percent_of_their_mean_size": 11.5}, "PBEsol against r²SCAN": {"on_each_member's_sign": {"agree": 2, "disagree": 0, "too_close_to_tell": 1}, "on_each_pair's_order": {"agree": 2, "disagree": 0, "too_close_to_tell": 1}, "mean_difference": 0.0267, "mean_absolute_difference_as_percent_of_the_mean_size": 18.2, "mean_absolute_difference_in_changes_between_members_as_percent_of_their_mean_size": 19.2}}}]}